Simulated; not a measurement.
{"formula": "CaPd2SiAs", "space_group": "I4mm", "property": "plasma frequency and Fermi velocity", "method": {"name": "r²SCAN", "program": "The DFT code and BoltzTraP2 26.3.1", "known_error": "In our tests on 28 metals, its plasma frequencies missed the measured ones by 13% in the median and were mostly too high, most of all in the magnets Fe and FeSn, at 1.7 and 2.6 times the measured."}, "notes": ["BoltzTraP2 interpolated the bands from 210 irreducible k-points. The sums over the Fermi surface are at 300 K, without spin–orbit coupling. The plasma frequency is Drude's, unscreened. All electrons are taken to have one mean free path λ, which isn't calculated. Correlations that make electrons heavier are left out."], "structure": {"cell": {"a": 4.197, "c": 10.195}, "sites": [["Ca", "2a", 0, 0, 0], ["Pd", "4b", 0, 0.5, 0.2437], ["Si", "2a", 0, 0, 0.6259], ["As", "2a", 0, 0, 0.3942]], "relaxed_in": "r²SCAN", "starting_structure": "a calculated one from the Open Quantum Materials Database"}, "values": {"plasma_frequency_eV": 4.46, "rms_fermi_velocity_1e5_m_per_s": 5.66, "resistivity_times_mean_free_path_1e-16_ohm_m2": 14.3, "lowest_plasma_frequency_eV": 3.83, "highest_plasma_frequency_eV": 5.52, "resistivity_times_mean_free_path_along_best_axis_1e-16_ohm_m2": 10.0, "resistivity_times_mean_free_path_along_worst_axis_1e-16_ohm_m2": 18.3}, "ground_state": {"method": "r²SCAN", "program": "dft", "energy_above_hull_meV_per_atom": 74, "magnetic_order": "none"}, "notes_on_the_results": {"notes": ["The plasma frequency is 3.83 eV in the ab plane and 5.52 along c, with a root mean square of 4.46. On their own k-mesh, these sums have 0.43 states per eV and atom at the Fermi level.", "The resistivity times λ is 18.3 × 10⁻¹⁶ Ω m² in the ab plane and 10.0 along c, with a harmonic mean of 14.3."]}, "run_times": {"this_property": ["r²SCAN single point with band energies, 3 runs (5 atoms, 512 k-points): from 20 s (bands at 89 k-points) to 31 s (bands at 320 k-points) on 4 vCPUs (AMD EPYC), summing to 72 s.", "BoltzTraP2, band interpolation and Boltzmann transport, 2 runs (5 atoms, 3 bands): 8 s (89 irreducible k-points) and 8 s (210 irreducible k-points) on 4 vCPUs (AMD EPYC).", "Together these used 5.9 vCPU-minutes."]}}